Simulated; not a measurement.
{"reaction": "[SnCl₅(H₂O)]⁻ + Cl⁻ ⇌ [SnCl₆]²⁻ + H₂O", "what": "Binding of Cl⁻, to give Sn(IV) with 6 × chloride, at a net charge of −2", "ligand": {"name": "chloride", "as_a_neutral_molecule": "HCl", "SMILES_without_its_movable_protons,_and_with_its_donors_numbered": "[Cl-:1]"}, "about": "An equilibrium in water at 25 °C and infinite dilution, of the sort that decides what wet etches, cleans and polishes dissolve and keep in solution. A complex here has one central atom, and is given in its lowest form found, with whatever number of bound waters that has. Ions and ligands are crossed to fill series, so many of these species would really precipitate, polymerise or react further, or form too slowly to be seen, and none of that is considered.", "series": ["Binding of Cl⁻, to give M(IV) with 6 × chloride, at a net charge of −2", "Binding of L, with a charge of −1, to give Sn(IV) with 6 × L, at a net charge of −2", "Binding of Cl⁻, to give Sn(IV) with n × chloride, at a net charge of +4 − n"], "method": {"solvent": "There are two models of the water, both inside a continuum. The fuller one gives each solute 12 explicit outer waters, beyond any that are bound to its centre. The other has no outer waters. The continuum has no hydrogen bonds, and hydrates small or highly charged ions too weakly, so without outer waters a reaction that neutralises charge is often too favourable by many powers of ten.", "structures": "The learned potential OrbMol-v2, with a cheap continuum and corrections from DFT, searched the number of bound waters, the donors, the protons' places, the shape and the conformation. The lowest forms were then relaxed in B3LYP-D4 by PySCF, in C-PCM water with SMD's radii, with def2-SVP on H to F, def2-TZVP on heavier atoms (less the main groups' f functions), and diffuse functions on N, chalcogens and halogens. They were ranked by their free energy in ωB97M-V, the main method, less 8 kJ/mol for each bound water, which is our estimate of its gain from outer waters. The lowest was given outer waters, as were any close second and any likely form with one or two more bound waters, which may last only among outer ones. The lowest of those was then taken, by that method and the potential's vibrations, or by DFT's own where those were in doubt. It's used in every method. The model with no outer waters uses the form from which that cluster was begun, which needn't be its own lowest. Except under its clusters, a species is described below as it is with no outer waters.", "outer_waters": "The learned potential searched about 250 arrangements of the outer waters on that form, and B3LYP-D4 relaxed the whole of the likeliest cluster in which the solute keeps its protons and ligands. Its vibrations are from one-sided differences of DFT's forces, less the potential's estimate of their anharmonic error. A solute X has the chemical potential of X(H₂O)₁₂, less that of (H₂O)₁₂ at a twelfth of the liquid's concentration. One minimum so stands for the liquid's many arrangements. Bound waters may come off as it relaxes, which leaves more than 12 outer ones, and those further ones are subtracted at water's own chemical potential. The solute's conformation isn't searched again among the waters, so it may keep an inner hydrogen bond that they would really open. A free ligand, or an ion with only water's ligands, usually has the mean of two or three independent searches. Any CCSD(T) value with outer waters is ωB97M-V's, plus what CCSD(T) changes in the reaction without them, in which each proton is for this counted as H₃O⁺ less H₂O. There is none if a species has another form among the waters.", "free_energies": "All methods share the terms for nuclear motion: a rigid rotor with B3LYP-D4's unscaled harmonic vibrations, from differences of its forces, with Grimme's free-rotor entropy for modes under about 100 cm⁻¹. Small imaginary wavenumbers, which waters' nearly free turns often give, count as real. The terms include the spin's multiplicity and the symmetry number, which for a complex and its clusters is that of its donors on the nearest ideal polyhedron, halved if it's chiral and its ligand isn't. A linear complex has the whole molecule's, if that is larger. Other forms, conformers and orbital degeneracy aren't counted. Solutes are at 1 mol/L, and water is the pure liquid.", "energies": "Final energies are single points by PySCF, in the def2-TZVPD basis with density fitting, in SMD's continuum of water at 25 °C, with SMD18's radii for Br and I and at least 2 Å for each metal. Elements past Kr have def2's scalar-relativistic core potentials, and there is no other relativity, no spin–orbit coupling and no counterpoise correction. The second continuum is C-PCM, with 1.2 times the van der Waals radii (1.32 Å for H, and at least 2.4 Å for metals) and no surface tensions. The values in a vacuum are on the same structures. There most ions with two or more negative charges don't bind their last electrons, which only the basis holds in. CCSD(T) is a composite estimate of its basis limit in a vacuum, with ωB97M-V's solvation energy added: Hartree–Fock in quadruple zeta, MP2's correlation extrapolated from triple and quadruple zeta (both by PySCF), and Psi4's DLPNO-CCSD(T) less its local MP2 in triple zeta, with its normal cut-offs, but for a tight one on pairs and looser ones on triples. The bases are jun-cc-pV(n+d)Z for H, B to F and Al to Cl, cc-pwCVnZ for the d block, and aug-cc-pwCVnZ less its highest diffuse shell for the heavier p block, with core potentials from Cu on. The d block's outer cores and the heavier p block's d shells are correlated, and other cores are frozen. On 14 small reactions of ours, the local approximation was 0.014 eV (0.6% of their mean size) from canonical CCSD(T) on average, and at most 0.04 eV (3%), and bound every complex a little too weakly.", "water": "With outer waters, a water molecule's chemical potential is the step from (H₂O)₁₂ to (H₂O)₁₃, by the means of about 16 searches of each. Without them, it's that of one molecule in the continuum, at 55.34 mol/L.", "properties": "Charges, spins and Wiberg's bond orders are of ωB97M-V's orbitals in SMD, in intrinsic atomic orbitals that are built on the free atoms' Hartree–Fock orbitals. The frontier levels are that calculation's too, where the lowest empty one is often a diffuse state, and the dipole is about the centre of mass.", "tests": "Of 464 species that were searched again with twice the starts, 13 came out over 14 kJ/mol lower with outer waters, which is 2.5 powers of ten in a constant, and 13 as much higher. The largest fall was 25 kJ/mol. Of 925 searches of outer waters on ions that had several, 1 ended over 25 kJ/mol above their middle one, or the lower of two. Such a stray is left out, but wouldn't be noticed in a complex with a ligand, which nearly always has only one. In 189 reactions with no outer waters, ωB97M-V/def2-QZVPPD was 2.9 kJ/mol from the main method on average (4.2% of their free energies' mean size). In 189 reactions with no outer waters, ωB97M-V by Psi4 was 0.9 kJ/mol from the main method on average (1.3% of their free energies' mean size).", "runs": "The runs below include those on rival forms, whose warnings needn't apply to the forms that are used."}, "results": [{"model": "with 12 outer waters", "equation": "[SnCl₅(H₂O)]⁻ + Cl⁻ ⇌ [SnCl₆]²⁻ + H₂O", "known_error": "Against 553 binding constants that were measured, or follow from measured constants, ωB97M-V's values with 12 outer waters were 2.5 powers of ten off on average (50% of their mean size), with a mean error of +1.8. The other methods' average misses were: PBE0-D3(BJ) 3.3, r²SCAN-D4 2.9, CCSD(T) 2.5 (on 131). Between like-charged cases that differ only in the ion or the ligand, the 2741 changes were off by 67% of their measured mean size, and 92% of the 1754 of a power of ten or more had the right sign. Within one oxidation state, the 2708 changes were off by 67% of their measured mean size, and 92% of the 1736 of a power of ten or more had the right sign. The check of ωB97M-V, whose marks were 2 powers of ten, 50% and 85%, was missed. For the 270 with a ligand that we class, like this one, as binding by one donor, the mean error was +0.3, with a standard deviation of 1.9. For the 12 with this case's charges, the mean error was −0.8, with a standard deviation of 2.0. For the 4 with this ion, the mean error was −1.0. For the 39 with this ligand, the mean error was −1.0, with a standard deviation of 2.0.", "scatter": "Independent searches of one solute's outer waters scatter by about 6 kJ/mol, which here is a standard deviation of about 1.5 in the value.", "log₁₀ K of binding": {"ωB97M-V": -3.2, "PBE0-D3(BJ)": -2.9, "r²SCAN-D4": -4.4, "CCSD(T)": -2.5}, "agreement": "The 4 methods agree in sign, and span 1.9, or 59% of ωB97M-V's value. They share the structures and the model of the water, whose errors aren't in that spread."}, {"model": "with no outer waters", "equation": "[SnCl₅(H₂O)]⁻ + Cl⁻ ⇌ [SnCl₆]²⁻ + H₂O", "known_error": "Against 553 binding constants that were measured, or follow from measured constants, ωB97M-V's values with no outer waters were 9.3 powers of ten off on average (185% of their mean size), with a mean error of +9.3. The other methods' average misses were: PBE0-D3(BJ) 10.0, r²SCAN-D4 10.1, LC-ωPBE-D3(BJ) 10.4, CCSD(T) 9.1 (on 188). Between like-charged cases that differ only in the ion or the ligand, the 2741 changes were off by 121% of their measured mean size, and 93% of the 1754 of a power of ten or more had the right sign. Within one oxidation state, the 2708 changes were off by 120% of their measured mean size, and 93% of the 1736 of a power of ten or more had the right sign. The check of ωB97M-V, whose marks were 2 powers of ten, 50% and 85%, was missed. For the 270 with a ligand that we class, like this one, as binding by one donor, the mean error was +6.9, with a standard deviation of 5.1. For the 12 with this case's charges, the mean error was +3.5, with a standard deviation of 5.4. For the 4 with this ion, the mean error was +12.3. For the 39 with this ligand, the mean error was +8.3, with a standard deviation of 4.2.", "log₁₀ K of binding": {"ωB97M-V": 5.2, "PBE0-D3(BJ)": 5.7, "r²SCAN-D4": 5.5, "LC-ωPBE-D3(BJ)": 5.3, "CCSD(T)": 5.9}, "agreement": "The 5 methods agree in sign, and span 0.7, or 13% of ωB97M-V's value. They share the structures and the model of the water, whose errors aren't in that spread.", "in_another_continuum": {"ωB97M-V in C-PCM": 4.1}}], "free_energy's_parts_kJ_per_mol": {"ωB97M-V energy in a vacuum": 166.9, "ωB97M-V SMD solvation": -199.0, "B3LYP-D4 nuclear motion, with spin and symmetry": 2.6, "total with no outer waters": -29.6, "ωB97M-V change to the model with outer waters": 48.1, "total with 12 outer waters": 18.5}, "species": [{"species": "[SnCl₅(H₂O)]⁻", "spin": "singlet", "coordination_number": 6, "shape": "octahedral", "opposite_each_other": ["Cl and Cl", "Cl and Cl", "Cl and H₂O"], "bonds_to_the_centre": [{"donor": "Cl", "B3LYP-D4_lengths_Å": [2.434, 2.45, 2.451, 2.454, 2.457], "ωB97M-V_bond_orders": [0.65, 0.62, 0.63, 0.62, 0.62]}, {"donor": "H₂O", "B3LYP-D4_lengths_Å": [2.328], "ωB97M-V_bond_orders": [0.25]}], "ωB97M-V_charges_e": {"Sn": 1.34, "Cl, on average": -0.5, "H₂O": 0.17}, "most_positive_proton": {"on": "O", "ωB97M-V_charge_e": 0.44, "B3LYP-D4_bond_length_Å": 0.974}, "ωB97M-V_levels_eV": {"highest filled": -10.043, "lowest empty": -0.713}, "ωB97M-V_dipole_D": 7.52, "ωB97M-V_SMD_solvation_energy_kJ_per_mol": -220.1, "CCSD_T1_diagnostic": 0.0114, "B3LYP-D4_zero_point_energy_kJ_per_mol": 78.2, "symmetry_number": 4, "searched": {"relaxations by the learned potential": 352, "constitutions ranked by DFT": 6, "forms that DFT began to relax": 5}, "other_forms": [{"form": "[SnCl₅]⁻", "spin": "singlet", "shape": "trigonal bipyramidal", "donors": {"Cl": 5}, "free_energy_above_it_with_no_outer_waters_kJ_per_mol": {"ωB97M-V": 19.0, "PBE0-D3(BJ)": 12.9, "r²SCAN-D4": 20.2, "LC-ωPBE-D3(BJ)": 16.2}}], "its_clusters_with_outer_waters": [{"hydrogen_bonds_given_to_the_outer_waters": 2, "hydrogen_bonds_taken_from_them": 4, "ωB97M-V_charge_on_them_e": 0.05, "B3LYP-D4_bonds_to_the_centre_Å": {"Cl": [2.445, 2.448, 2.47, 2.472, 2.511], "H₂O": [2.161]}, "ωB97M-V_chemical_potential_less_that_with_no_outer_waters_kJ_per_mol": 6.2}]}, {"species": "Cl⁻", "spin": "singlet", "ωB97M-V_most_negative_donor's_charge_e": -1.0, "ωB97M-V_levels_eV": {"highest filled": -8.9, "lowest empty": 2.17}, "ωB97M-V_dipole_D": 0.0, "ωB97M-V_SMD_solvation_energy_kJ_per_mol": -269.7, "CCSD_T1_diagnostic": 0.0066, "B3LYP-D4_zero_point_energy_kJ_per_mol": 0.0, "symmetry_number": 1, "its_clusters_with_outer_waters": [{"hydrogen_bonds_given_to_the_outer_waters": 0, "hydrogen_bonds_taken_from_them": 4, "ωB97M-V_charge_on_them_e": -0.25, "ωB97M-V_chemical_potential_less_that_with_no_outer_waters_kJ_per_mol": -32.2}, {"hydrogen_bonds_given_to_the_outer_waters": 0, "hydrogen_bonds_taken_from_them": 4, "ωB97M-V_charge_on_them_e": -0.27, "ωB97M-V_chemical_potential_less_that_with_no_outer_waters_kJ_per_mol": -30.5}, {"hydrogen_bonds_given_to_the_outer_waters": 0, "hydrogen_bonds_taken_from_them": 4, "ωB97M-V_charge_on_them_e": -0.26, "ωB97M-V_chemical_potential_less_that_with_no_outer_waters_kJ_per_mol": -31.9}]}, {"species": "[SnCl₆]²⁻", "spin": "singlet", "coordination_number": 6, "shape": "octahedral", "bonds_to_the_centre": [{"donor": "Cl", "B3LYP-D4_lengths_Å": [2.49, 2.491, 2.491, 2.492, 2.492, 2.492], "ωB97M-V_bond_orders": [0.57, 0.57, 0.57, 0.57, 0.57, 0.57]}], "ωB97M-V_charges_e": {"Sn": 1.26, "Cl, on average": -0.54}, "ωB97M-V_levels_eV": {"highest filled": -9.716, "lowest empty": -0.547}, "ωB97M-V_dipole_D": 0.01, "ωB97M-V_SMD_solvation_energy_kJ_per_mol": -658.0, "CCSD_T1_diagnostic": 0.0112, "B3LYP-D4_zero_point_energy_kJ_per_mol": 15.9, "B3LYP-D4_symmetric_stretch_of_the_bonds_to_the_centre_cm⁻¹": 277, "symmetry_number": 24, "searched": {"relaxations by the learned potential": 352, "constitutions ranked by DFT": 2, "forms that DFT began to relax": 1}, "B3LYP-D4_harmonic_wavenumbers_cm⁻¹": "92 94 95 142 143 144 148 150 150 209 210 266 266 266 277", "B3LYP-D4_atoms_Å": "Sn 0.000 0.000 0.000; Cl 0.450 -1.673 1.791; Cl -0.448 1.673 -1.791; Cl -1.897 -1.389 -0.822; Cl -1.551 1.217 1.524; Cl 1.898 1.389 0.820; Cl 1.552 -1.216 -1.524", "its_clusters_with_outer_waters": [{"hydrogen_bonds_given_to_the_outer_waters": 0, "hydrogen_bonds_taken_from_them": 8, "ωB97M-V_charge_on_them_e": -0.3, "B3LYP-D4_bonds_to_the_centre_Å": {"Cl": [2.476, 2.478, 2.48, 2.483, 2.495, 2.514]}, "ωB97M-V_chemical_potential_less_that_with_no_outer_waters_kJ_per_mol": 13.7}], "the_first_cluster's_B3LYP-D4_atoms_Å": "Sn 0.000 0.000 0.000; Cl -0.362 -2.292 0.869; Cl 0.355 2.266 -0.933; Cl -2.460 0.311 -0.413; Cl -0.343 0.932 2.276; Cl 2.431 -0.245 0.420; Cl 0.272 -0.996 -2.271; O -6.086 -0.481 -3.458; H -6.280 -0.918 -2.596; H -5.859 -1.223 -4.068; O -6.580 -1.811 -1.066; H -6.898 -1.230 -0.358; H -5.670 -2.080 -0.786; O -3.909 1.144 -3.315; H -4.701 0.543 -3.334; H -3.528 1.029 -2.427; O -3.368 -2.833 2.204; H -3.444 -1.905 2.527; H -2.421 -2.909 1.990; O -3.342 -0.170 3.052; H -3.989 0.375 2.577; H -2.471 0.161 2.752; O -5.373 -2.526 -5.174; H -5.778 -3.369 -4.919; H -4.399 -2.646 -5.010; O -1.846 -0.075 -4.652; H -2.606 0.384 -4.215; H -1.184 -0.168 -3.943; O -2.029 -3.519 -2.182; H -1.304 -2.891 -2.011; H -2.737 -3.246 -1.555; O -3.996 -2.496 -0.462; H -3.556 -1.625 -0.529; H -3.869 -2.726 0.492; O 2.796 2.952 1.266; H 2.027 3.091 0.686; H 2.916 1.986 1.223; O -3.550 0.055 5.834; H -3.492 -0.027 4.856; H -4.052 -0.724 6.115; O -2.705 -2.715 -4.760; H -2.501 -3.032 -3.848; H -2.397 -1.777 -4.765"}], "run_times": ["a search by a learned potential (OrbMol-v2, with a cheap continuum), with single points by B3LYP-D4 in C-PCM water in PySCF, 3 runs (3 to 9 atoms): 18 to 84 s each on 8 vCPUs (AMD EPYC).", "relaxation of the likeliest forms by B3LYP-D4 in C-PCM water, in PySCF, 2 runs (7 to 9 atoms): 56 to 284 s each on 8 vCPUs (AMD EPYC).", "a search by a learned potential (OrbMol-v2, with a cheap continuum), with single points and forces by B3LYP-D4 in C-PCM water in PySCF, 2 runs (7 to 9 atoms): 52 to 71 s each on 8 vCPUs (AMD EPYC, Intel Xeon).", "relaxation of the likeliest forms by B3LYP-D4 in C-PCM water, in PySCF (3 atoms): 17 s on 4 vCPUs (AMD EPYC).", "vibrations by B3LYP-D4 in C-PCM water, in PySCF, 2 runs (3 to 6 atoms): 5 to 132 s each on 4 vCPUs (AMD EPYC).", "def2-TZVPD single points in PySCF, in four functionals in SMD water, and in ωB97M-V also in C-PCM and a vacuum, 6 runs (1 to 9 atoms): 9 to 217 s each on 4 vCPUs (AMD EPYC, Intel Xeon).", "vibrations by B3LYP-D4 in C-PCM water, in PySCF, 2 runs (7 to 9 atoms): 71 to 129 s each on 16 vCPUs (AMD EPYC).", "a search of outer waters by a learned potential (OrbMol-v2, with a cheap continuum), 5 runs (37 to 45 atoms): 383 to 477 s each on 32 vCPUs (AMD EPYC, Intel Xeon).", "relaxation with outer waters by B3LYP-D4 in C-PCM water, in PySCF, 5 runs (37 to 45 atoms): 310 to 891 s each on 16 vCPUs (AMD EPYC, Intel Xeon).", "vibrations with outer waters by B3LYP-D4 in C-PCM water, in PySCF, 7 runs (37 to 45 atoms): 642 to 1,748 s each on 32 vCPUs (AMD EPYC, Intel Xeon).", "def2-TZVPD single points in PySCF, in three functionals in SMD water, 2 runs (43 to 45 atoms): 971 to 1,095 s each on 16 vCPUs (AMD EPYC, Intel Xeon).", "single point by B3LYP-D4 in C-PCM water, in PySCF (1 atoms): 11 s on 4 vCPUs (AMD EPYC).", "def2-TZVPD single points in PySCF, in three functionals in SMD water, 3 runs (37 atoms): 535 to 639 s each on 8 vCPUs (AMD EPYC, Intel Xeon)."]}